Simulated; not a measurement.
{"film": "amorphous In–Ga–Zn oxide (In:Ga:Zn = 2:1:3)", "defect": "an oxygen vacancy", "method": "Plane-wave PAW DFT in VASP 6.6.1, with the potentials In_d, Ga_d_GW, Zn, O and H, at 450 eV, in a periodic amorphous cell of about 72 metal atoms, made self-consistent at the one k-point (¼, ¼, ¼). Each run begins with a rough one in PBEsol, which in a charged cell gives a BRMIX warning, as it starts from neutral atoms. Every run is a single point at a structure that r²SCAN relaxed in our DFT code, in a cell that a learned potential had quenched. A defect's structure is a minimum from a search about one site. It needn't be the lowest there, nor its charge the stable one. The cell has one defect for about 100 O, and a uniform background cancels any charge. Its O are matched to the perfect film's by the least movement, which also names any vacant site, and a distance from the defect is from the nearest of that site and its H. r²SCAN and LAK are meta-GGAs, and HSE06 is a screened hybrid. A quadrupole coupling, as NMR sees it, is C_Q = eQV_zz/h, where V_zz is the largest principal value in size of the electric field gradient at the nucleus, with the atoms at rest and no spin. η is that tensor's asymmetry, from 0 to 1, and near 1 the sign of C_Q means little. Q is 2.85783 for ²H, −25.58 for ¹⁷O, 772 for ¹¹⁵In, 107 for ⁷¹Ga and 122 for ⁶⁷Zn, in mb (Pyykkö, Mol. Phys. 116, 1328, 2018), the last good to 8%. The cores are frozen, so their polarisation is left out. The atoms described are any H, any hydroxyl's O, the nearest metal to any H on metal and, where electrons are trapped, the nearby metal or pair of metals whose spheres gain most s electrons in r²SCAN. Beside an H, those must also match the metals that hold the electrons in our DFT code. If that leaves no O or no metal, the most changed one is added, which is that within 4 Å whose 1s level the defect moves most, up or down. In, Ga and Zn count as bonded to O within 2.65, 2.35 and 2.5 Å, and to H within 2.45, 2.2 and 2.25, and H to O within 1.3.", "film's_making": "The film is modelled by 7 cubic, periodic and stoichiometric cells of 162 atoms, with no surface and no hydrogen of their own. A learned potential cooled each from a melt, at 10 K/ps from 1,900 to 700 K, at no pressure. 3 more of this film's cells were dropped for beginning to crystallise. r²SCAN relaxed the cells to zero pressure, though a cube keeps a shear stress of about 1 GPa, and aged them: it put a vacancy (neutral, and +2) or a proton at each O, or a hydride beside each metal atom, relaxed, undid that and relaxed again, and kept any form that was over 0.04 eV lower with no O–O or metal–metal bond. A wider search can still find lower ones. A sputtered or ALD film isn't made so, and its structure may differ.", "known_errors": "Against PySCF's r²SCAN with all electrons in 11 small molecules, the gradients at In, Ga and Zn were on average 10 to 12% too small with the usual potentials, and 2 to 4% with semicore ones, which free the next s and p shells. With either they were about 4% too small at O, and 3% too large at H. In four cells of amorphous InGaZnO₄, semicore potentials raised In's by 10%, Ga's by 9% and Zn's by 4%. No value here is corrected for that. In five defects' cells with the usual potentials, a cutoff of 600 eV or four k-points moved an element's in r²SCAN by under 1% on average. No larger cell was tried, and no second code has repeated a film.", "lab_check": "Against seven measured couplings of Zn, Ga and O in crystalline oxides and hydroxides, r²SCAN's median miss was 20%, which misses our bar of 15%, LAK's 20% and HSE06's 18%. r²SCAN's were 20 to 26% too small at three Ga, 43% at the one Zn, and up to 17% too large at three O. With semicore potentials, which we tried afterwards, its median miss was 18%. We found none at In or H, or in a film.", "series": "Quadrupole couplings: oxygen vacancies in amorphous In–Ga–Zn oxide (In:Ga:Zn = 2:1:3)", "cell": {"name": "cell 6, site 148", "atoms_with_no_defect": "In24 Ga12 Zn36 O90", "side_Å": 12.56, "film's_density_g/cm³": 6.06}, "charge": "0", "metals_about_the_vacant_site_in_the_perfect_film": "In3Zn", "atoms_within_4_Å_of_the_defect_or_described_below,_by_their_numbers_in_this_cell,_xyz_in_Å": "the vacant site: 0.00 0.00 0.00; In 2: 1.39 0.59 0.81; Zn 57: 0.14 -1.60 0.94; In 6: -2.28 0.16 0.93; In 4: 0.34 1.17 -2.27; O 125: 2.03 1.26 -1.06; O 158: -1.13 -0.25 -2.52; O 130: -1.22 1.44 2.08; O 84: -1.73 -1.86 1.34; O 76: -0.57 2.81 -1.16; O 147: 0.72 -3.01 -0.34; O 75: 2.92 -1.32 0.11; In 8: 1.93 -1.96 -1.68; O 74: 1.40 2.68 1.34; O 73: -3.13 1.05 -0.82; O 95: 1.64 -0.56 -3.08; In 5: -0.59 3.31 1.24; O 90: 2.26 0.62 2.77; O 103: 1.15 -2.63 2.34; Zn 46: -2.98 -0.45 -2.22", "about_this_form": ["In r²SCAN this form's highest filled level lies 0.3 to 0.7 eV under the conduction edge. ", "The film doesn't go back once this defect is undone, so its changes include a lasting rearrangement."], "nuclei": [{"nucleus": "¹⁷O of atom 125", "is": "the most changed O within 4 Å", "neighbours_(and_how_many_O_each_metal_has)": "In at 2.08 Å (5 O), In at 2.09 Å (4 O), In at 2.18 Å (6 O)", "from_the_defect_Å": 2.61, "in_the_perfect_film": "Ga at 1.91 Å (4 O), In at 2.16 Å (6 O), In at 2.19 Å (6 O), In at 2.30 Å (6 O)", "moved_from_there_Å": 0.35, "in_the_perfect_film_in_r²SCAN": {"C_Q_MHz": 2.99, "η": 0.68}, "C_Q_MHz": {"r²SCAN": 3.67, "LAK": 3.39, "HSE06": 3.8}, "η": {"r²SCAN": 0.6, "LAK": 0.62, "HSE06": 0.67}}, {"nucleus": "¹¹⁵In of atom 2", "is": "a metal with a share of the trapped electrons", "neighbours": "O at 2.09, 2.14, 2.16 and 2.54 Å; nearest metal Zn at 2.52 Å", "from_the_defect_Å": 1.72, "in_the_perfect_film": "O at 2.12, 2.13, 2.14, 2.16, 2.16 and 2.38 Å; nearest metal Zn at 3.00 Å", "moved_from_there_Å": 0.52, "s_electrons_gained_in_r²SCAN": 0.15, "in_the_perfect_film_in_r²SCAN": {"C_Q_MHz": 177, "η": 0.49}, "C_Q_MHz": {"r²SCAN": 395, "LAK": 396, "HSE06": 414}, "η": {"r²SCAN": 0.48, "LAK": 0.53, "HSE06": 0.51}}, {"nucleus": "⁶⁷Zn of atom 57", "is": "a metal with a share of the trapped electrons", "neighbours": "O at 1.93, 2.00 and 2.01 Å; nearest metal In at 2.52 Å", "from_the_defect_Å": 1.86, "in_the_perfect_film": "O at 1.94, 1.94, 1.96 and 1.97 Å; nearest metal In at 2.96 Å", "moved_from_there_Å": 0.25, "s_electrons_gained_in_r²SCAN": 0.08, "in_the_perfect_film_in_r²SCAN": {"C_Q_MHz": 17.7, "η": 0.72}, "C_Q_MHz": {"r²SCAN": 14.7, "LAK": 15.6, "HSE06": 15.5}, "η": {"r²SCAN": 0.16, "LAK": 0.2, "HSE06": 0.21}}], "other_atoms_within_4_Å": {"columns": "the atom (and its neighbours), its distance from the defect in Å, C_Q in MHz in the perfect film in r²SCAN, the same here in r²SCAN, LAK and HSE06, and η here in r²SCAN", "rows": ["In 6 (4 O, was 5 O) 2.46 -168 264 257 279 0.94", "In 4 (5 O, was 6 O) 2.58 -164 -170 -170 -182 0.49", "O 158 (InZn2) 2.77 5.10 4.72 4.34 4.98 0.85", "O 130 (In2Zn) 2.81 5.70 5.57 5.24 5.92 0.51", "O 84 (In3Zn) 2.87 2.70 -2.41 -2.23 -2.57 0.95", "O 76 (In4) 3.09 1.56 -1.41 -1.34 -1.45 0.80", "O 147 (In2Zn2) 3.12 1.54 1.22 -1.10 1.36 0.84", "O 75 (In4, was In3) 3.20 5.21 -2.36 -2.22 -2.57 0.86", "In 8 (4 O) 3.23 346 -326 -323 -346 0.68", "O 74 (In3Zn) 3.31 -2.68 1.48 1.42 1.52 0.72", "O 73 (In2GaZn) 3.40 -1.99 -2.52 -2.40 -2.65 0.66", "O 95 (In2Ga) 3.54 -4.92 5.06 4.81 5.22 0.63", "In 5 (6 O) 3.58 125 -148 -147 -155 0.80", "O 90 (In2Zn2) 3.63 -2.94 -2.87 -2.81 -2.92 0.30", "O 103 (In2GaZn) 3.70 -3.27 -2.92 -2.84 -2.98 0.42", "Zn 46 (4 O) 3.75 -21.8 -22.3 -22.6 -23.4 0.22"]}, "run_times": ["r²SCAN ground state, with core levels and field gradients, in VASP, 2 runs (161 to 162 atoms): 566 to 612 s each on 16 vCPUs (Intel Xeon).", "LAK ground state, with core levels and field gradients, in VASP (161 atoms): 1,046 s on 16 vCPUs (AMD EPYC).", "HSE06 ground state, with core levels and field gradients, in VASP (161 atoms): 2,874 s on 16 vCPUs (AMD EPYC)."]}